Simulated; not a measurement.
{"formula": "La4Ag2C", "space_group": "C2/m", "property": "Bader charges", "method": {"name": "r²SCAN, with Bader's analysis of the density", "program": "our DFT code", "known_error": "In our tests on over 100 crystals, our DFT code's and VASP's mean charges of an element differed by 0.01 e in the median, and by about 0.3 e at most, in perchlorates, where our DFT code's match a calculation with all the electrons."}, "notes": ["Sites are numbered by element in the order of the structure's list, and are given only where an element's atoms differ by 0.05 e or more.", "A Bader charge is not an oxidation state: in a salt it's usually smaller, and in an alloy it also counts how the atoms share the space.", "Our own script averages the atoms' charges, and gives any maximum of the density on a bond between two like atoms of a non-metal or metalloid to those atoms.", "Electrons between the atoms, as in an electride, count as an atom's unless the density has a maximum there."], "caution": "The crystal's structure or ground state is in some doubt; see the notes after the results.", "values": {"mean_charges_e": {"La": 1.14, "Ag": -1.27, "C": -2.01}, "charges_of_unlike_sites_e": {"La1": 1.06, "La2": 1.21}, "mean_basin_volumes_Å3": {"La": 27.6, "Ag": 33.1, "C": 18.6}}, "structure": {"cell": {"a": 13.865, "b": 3.944, "c": 8.79, "beta": 125.72}, "sites": [["La", "4i", 0.0876, 0, 0.3518], ["La", "4i", 0.3522, 0, 0.9368], ["Ag", "4i", 0.3785, 0, 0.3307], ["C", "2a", 0, 0, 0]], "relaxed_in": "r²SCAN", "starting_structure": "a calculated one from the Alexandria database"}, "ground_state": {"method": "r²SCAN", "program": "our DFT code", "energy_above_hull_meV_per_atom": 11, "magnetic_order": "ferromagnetic", "kind_of_order_is_decided_in_this_method": false}, "notes_on_the_results": {"notes": ["The remaining notes are on the crystal's structure and ground state.", "The magnetic order is undecided, since a rougher run with opposed spins, which are slight within the atomic spheres, ended near or below parallel spins and wasn't followed up. DFT often gives a metal weak moments that the real one lacks, so this one's may not be real."]}, "run_times": {"this_property": ["Our DFT code, r²SCAN single point with Bader charges (7 atoms, 480 k-points, spin-polarised): 44 s on 16 vCPUs (AMD EPYC)."]}}